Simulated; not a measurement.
{"formula": "SrCaFeO4", "space_group": "I4mm", "property": "magnetocrystalline anisotropy and orbital moments", "method": {"name": "r²SCAN with spin–orbit coupling, by second variation with a local stand-in for r²SCAN's exchange–correlation kernel in the spins' response", "program": "dft", "known_error": "On 20 ferromagnetic metals in our tests, given their measured structures and orders, it had the measured easy direction for 15 and the anisotropy constant within a factor of two for 10, but another order can reverse its sign."}, "notes": ["The finest k-mesh has 4,096 points, with 60 empty bands and a smearing of 0.1 eV.", "An element's sites are numbered as they come in the structure.", "The remaining notes are on the crystal's structure and ground state.", "r²SCAN+U can choose the wrong magnetic order, or give one to a crystal that really has none."], "caution": "The crystal's structure or ground state is in some doubt; see the notes after the results.", "structure": {"cell": {"a": 3.807, "c": 12.115}, "sites": [["Sr", "2a", 0, 0, 0], ["Ca", "2a", 0, 0, 0.2861], ["Fe", "2a", 0, 0, 0.6462], ["O", "2a", 0, 0, 0.4825], ["O", "2a", 0, 0, 0.8037], ["O", "4b", 0, 0.5, 0.1493]], "relaxed_in": "r²SCAN+U (U = 2.5 eV on Fe)", "starting_structure": "a calculated one from the Alexandria database"}, "values": {"anisotropy_constant_MJ_per_m3": null}, "ground_state": {"method": "r²SCAN+U", "program": "dft", "energy_above_hull_meV_per_atom": 26, "magnetic_order": "ferromagnetic"}, "notes_on_the_results": {"notes": ["None of the figures below is given as a value, since it is an oxide or a halide that comes out as a metal, which is often false and then spoils the anisotropy.", "Spin–orbit coupling is added to the collinear state by second variation. In r²SCAN the spin moments within atomic spheres are Fe 3.08, O1 0.06, O2 0.05, O3 0.12 μB. This calculation leaves out the U, so its moments and gap differ from the ground state's. The net spin moment gives μ₀M = 0.50 T.", "The easy axis comes out as c. Spins at right angles to it, along a, cost 0.0074 meV per magnetic atom more, so K = 0.0135 MJ/m³, to within about 0.0243 from the k-points and their smearing.", "Orbital moments within atomic spheres, in second variation, with the spins along c and then along a, and positive where parallel to the atom's spin: Fe 0.019 and 0.010; O3 0.002 and 0.001 μB.", "The remaining notes are on the crystal's structure and ground state.", "The Fe ions lie on a symmetry axis and, by a rough count from the net moment, may have their d level partly filled, and no run started from a Jahn–Teller distortion that alternates from ion to ion. So r²SCAN+U could have missed a gap that needs such a distortion, or an order of the orbitals or charges.", "The crystal comes out as a metal with its U, which suits insulators: a U favours moments, and an order of charges or orbitals that would open a gap can be missed."]}, "run_times": {"this_property": ["r²SCAN single point with force-theorem magnetic anisotropy (7 atoms, 512 k-points, spin-polarised): 62 s on 4 vCPUs (AMD EPYC).", "r²SCAN single point with force-theorem magnetic anisotropy (7 atoms, 512 k-points, 4,096-point k-mesh for the non-self-consistent bands, spin-polarised): 59 s on 16 vCPUs (AMD EPYC).", "pymatgen, Ewald sums of magnetic dipoles: 2 s on 4 vCPUs (AMD EPYC).", "Together these used 20 vCPU-minutes."]}}